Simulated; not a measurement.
{"formula": "MgAg5Zn", "space_group": "P4/mmm", "property": "relaxed structure and formation energy", "method": {"name": "r²SCAN", "program": "dft", "known_error": "On alloys and other crystals with few anions or none in our tests, it missed measured formation enthalpies by 0.05 eV per atom and volumes by 1.5% on average. Its competing phases and elements may have used any of our builds. Put on one zero, their energies agreed within 0.13 meV per atom in nine of ten, but about one magnetic run in fifty ended in another state."}, "notes": ["A learned potential took the relaxation's first steps, and DFT finished it. No distortion of lower symmetry was looked for, except any that an order of spins or orbitals brings, so the crystal may be unstable against one.", "The hull is built from a list of measured and predicted phases of these elements, in the same method. Most of those were relaxed by a learned potential and then loosely by DFT, which in a few left the potential's cell as it was.", "In our tests the cohesive energies of 22 transition metals missed by 0.4 eV per atom on average, and a compound carries its elements' errors in proportion.", "The states at the Fermi level are averaged over about 0.1 eV.", "A label such as Ag1 counts that element's sites, in the structure's order.", "The formation energy is relative to hcp Mg, fcc Ag and hcp Zn.", "Our list of phases has no other structure of this formula, so none was compared."], "structure": {"cell": {"a": 4.163, "c": 7.232}, "sites": [["Mg", "1a", 0, 0, 0], ["Ag", "1c", 0.5, 0.5, 0], ["Ag", "4i", 0, 0.5, 0.2812], ["Zn", "1d", 0.5, 0.5, 0.5]], "relaxed_in": "r²SCAN", "before_relaxation": {"source": "a calculated one from the Alexandria database", "space_group": "P4/mmm", "cell": {"a": 4.214, "c": 7.299}, "sites": [["Mg", "1a", 0, 0, 0], ["Ag", "1c", 0.5, 0.5, 0], ["Ag", "4i", 0, 0.5, 0.2799], ["Zn", "1d", 0.5, 0.5, 0.5]]}}, "values": {"formation_energy_eV_per_atom": -0.007, "energy_above_hull_meV_per_atom": 84, "cohesive_energy_eV_per_atom": 2.51, "band_gap_eV": 0.0, "states_at_fermi_level_per_eV_per_atom": 0.3, "unenhanced_sommerfeld_coefficient_mJ_per_K2_per_mol_of_atoms": 0.71, "density_g_per_cm3": 8.34, "volume_Å3_per_atom": 17.9, "magnetic_order": "none", "dimensions_of_bonding": 3, "is_polar": false, "nearest_neighbours_Å": {"Ag–Zn": 2.61, "Ag–Ag": 2.91, "Mg–Ag": 2.91}, "neighbours": {"Mg": "12 Ag (8 at 2.91 and 4 at 2.94 Å) [cuboctahedron]", "Ag1": "8 Ag at 2.91 Å and 4 Mg at 2.94 Å [cuboctahedron]", "Ag2": "2 Zn at 2.61 Å (106° apart), 2 Mg at 2.91 Å and 7 Ag (2 at 2.91, 4 at 2.94 and 1 at 3.16 Å)", "Zn": "8 Ag at 2.61 Å [cube]"}, "lowest_mixture_of_other_formulas": [{"formula": "MgAg3", "space_group": "Cmcm", "share_of_atoms": 0.571, "formation_energy_eV_per_atom": -0.13, "structure_is_by_analogy": true}, {"formula": "Ag2Zn", "space_group": "P-62m", "share_of_atoms": 0.429, "formation_energy_eV_per_atom": -0.038, "structure_is_from": "Alexandria"}], "energy_above_that_mixture_meV_per_atom": 84}, "notes_on_the_results": {"notes": ["No lower state came from starting with parallel spins."]}, "run_times": {"relaxation_and_ground_state": ["The learned potential PET-MAD, first guess at the structure, which DFT may not use (7 atoms): 12 s on 4 vCPUs (Intel Xeon).", "r²SCAN single point, 5 runs (7 atoms): from 11 s (294 k-points, light settings) to 21 s (294 k-points, spin-polarised, light settings) on 4 vCPUs (Intel Xeon), summing to 80 s.", "r²SCAN relaxation (7 atoms, 294 k-points, 6 steps): 29 s on 4 vCPUs (Intel Xeon).", "r²SCAN relaxation (7 atoms, 720 k-points, 7 steps): 16 s on 16 vCPUs (Intel Xeon).", "r²SCAN single point with band energies (7 atoms, 384 k-points, bands at 160 k-points): 26 s on 4 vCPUs (Intel Xeon).", "Together these used 14 vCPU-minutes."]}}